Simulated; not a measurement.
{"what": "The passage of one Cd atom through monolayer 1H-TaS₂ with one Ta vacancy.", "series": ["Metals through monolayer 1H-TaS₂ with one Ta vacancy (the metal changes)", "Cd through openings in monolayer 1H-TaS₂ (the opening changes)", "Cd through sheets with one metal vacancy (the sheet changes)"], "method": "Plane-wave PAW DFT in our DFT code, with a smooth cutoff about 390 eV, Gaussian smearing of 0.1 eV, a dipole correction and a search for lower electronic states at each minimum and top. Structures, and every value that names no other method, are from rev-vdW-DF2 on a shifted 2×2 k-mesh, at its own lattice constant. The values of r²SCAN+rVV10, RPBE are single points at those structures, and not their own minima or saddles. RPBE has no dispersion. In our tests r²SCAN+rVV10 made cells of this sheet magnetic with no guest, which is probably false and makes that method's values noisy. Each value under energies includes the change that rev-vdW-DF2 gave on a shifted 4×4 k-mesh. The periodic cell is neutral, with one guest, and the sheet free-standing, with no substrate, metal film or field. Energies are static, with no zero-point or thermal terms, and with collinear spin and no spin–orbit coupling.", "search": "The learned potential PET-MAD-S 1.6 proposed the structures: it dropped the atom on up to ten spots of each face (or of one, where they're alike) and put it at 16 random places in the sheet, all within 2.5 Å of the defect's middle, and relaxed 1 way through, of which 1 had its minima relaxed in DFT. The minima and tops given here were then relaxed in rev-vdW-DF2, with every atom free and the cell fixed, the tops by a climbing elastic band. The atom was also dropped into the widest channel, and straight over the potential's best landing, in rev-vdW-DF2 itself. The path is the lowest over all those hops, which may be joined through copies by symmetry. Hops that looked far lower than the highest weren't climbed. No path was tried on which the atom stays behind in place of one of the sheet's, so a lower route may exist.", "lab_check": "The barriers are unchecked, as we found no measured one for a metal's passage through a known opening. Against related measurements, mostly on supported sheets or bulk crystals, r²SCAN+rVV10 missed two of our marks. Taking a top under the free atom's energy plus 0.3 eV as passable, it gave 4 of 5 reported outcomes (3 of them inferred with DFT's help), but not the only one that was blocked, Au at bilayer silica. For K on graphene it gave a binding 46% (0.46 eV) stronger, and a height just over 7% lower, than those on graphite, against marks of 25% and 7%. It met our marks on 6 bond lengths in graphene's holes (1.2% off on average; 4 are EXAFS fits of N-doped carbon powders) and on adatoms' sites and magnetism (5 of 6 right, but not Co's site).", "known_errors": "The search can miss a lower path or minimum. A second one, with other random starts and twice the effort, moved 5 of 58 random cases' barriers by over 0.1 eV: one down by 0.4 eV (53%), and four up by 8 to 14%. Another learned potential led DFT to a barrier over 0.1 eV lower in 2 of 27 (by 4 to 5%), and to such a deeper minimum in 1 of 28 (by 7% of its binding). Cells about twice as large moved 10 barriers by 0.05 eV on average (1.5% of their mean, but 45% of the smallest), and their binding energies by up to 7%, though the cases that depend most on the k-mesh weren't among them. In 4 cases VASP, on the same structures, differed by up to 0.02 eV in the barrier (at most 8%) and up to 0.13 eV in the binding energy (29% of that one).", "definitions": "A minimum counts if the guest has pulled none of the sheet's atoms from its place and lies within 3.3 Å of the defect's axis, or else only where no other was found. A landing is the lowest such one that an atom dropped from that side relaxed into, which can lie within the sheet, or at which the proposed paths stopped at over 2.1 Å from the middle on that side, if the way from there has the same top. A barrier is the path's top over that landing, so it leaves out the energy to get away again afterwards. The binding energy is the free atom's and the empty sheet's, less that of the deepest minimum that counts, which needn't lie on the path. A height is over the sheet's middle plane, as that lies about the atom. The solid metal is hcp Cd.", "empty_sheet": {"cell": "S32Ta15", "unstrained_lattice_constant_A": 3.325, "faces_are_alike": true, "widest_straight_channel_radius_to_the_nuclei_A": 1.86, "cell_moment_muB": {"rev-vdW-DF2": 0.0, "r²SCAN+rVV10": 0.96, "RPBE": 0.0}, "work_function_of_the_upper_face_eV": 5.86, "about": "This is the lowest form that was found from starts near the plain cut. One whose atoms have hopped to other sites could be lower.", "largest_move_as_the_opening_relaxed_A": 0.86}, "free_atom_moment_muB": {"rev-vdW-DF2": 0.0, "r²SCAN+rVV10": 0.0, "RPBE": 0.0}, "outcome": "From above the atom relaxes as far as it does from below, so no barrier was found on the way in. What holds it back is the depth of its minimum. Another drop stopped further out, at a height of 2.0 Å and 0.9 eV higher in rev-vdW-DF2, and the hop in from there wasn't climbed. In rev-vdW-DF2 the opening holds the atom 1.9 eV more tightly than the perfect sheet does, so getting away costs more than passing.", "energies": {"barrier_from_above_eV": {"rev-vdW-DF2": 0.0}, "binding_energy_eV": {"rev-vdW-DF2": 2.45, "r²SCAN+rVV10": 3.19, "RPBE": 1.84}, "deepest_minimum_over_the_solid_metal_eV": {"rev-vdW-DF2": -1.61}, "deepest_minimum_over_an_adatom_on_the_perfect_sheet_eV": {"rev-vdW-DF2": -1.93, "r²SCAN+rVV10": -2.57, "RPBE": -1.83}}, "agreement": {"binding_energy": "The 3 functionals span 1.35 eV (55% of rev-vdW-DF2's value), and agree on the sign."}, "landing_from_above": {"height_A": 0.07, "nearest_neighbours_A": {"S": [2.67, 2.67, 2.67, 2.71, 2.72, 2.72], "Ta": [3.29, 3.29, 3.3, 3.31, 3.31, 3.31]}, "guest_hirshfeld_moment_muB": 0.0, "guest_bader_charge_e": 0.7, "sheet_bonds_opened": ["S–S from 2.12 to 3.37 Å", "S–S from 2.13 to 3.37 Å"], "largest_move_of_a_sheet_atom_A": 1.03, "cell_moment_muB": {"rev-vdW-DF2": 0.0, "r²SCAN+rVV10": 1.11, "RPBE": 0.46}, "work_function_of_the_upper_face_eV": 6.12}, "structures": {"about": "Cartesian positions in Å, from rev-vdW-DF2, of the guest and of 24 of the sheet's atoms about its way.", "cell": [[13.302, 0.0, 0.0], [-6.651, 11.52, 0.0], [0.0, 0.0, 17.0]], "empty": ["S 1.64 -0.95 1.35", "S 1.39 -0.86 -0.76", "Ta -1.85 3.03 -0.14", "S -0.05 1.65 0.78", "S 0.00 1.89 -1.33", "S -1.63 4.79 1.53", "Ta 1.71 -3.12 0.14", "S 3.33 -3.81 -1.53", "Ta 3.54 0.04 0.10", "S 4.96 -0.98 -1.55", "Ta 1.81 3.04 -0.10", "S 3.31 1.97 1.58", "S 3.36 1.88 -1.58", "S 1.63 4.79 1.55", "S -4.95 -0.94 1.52", "S -3.30 -3.82 -1.52", "Ta -3.27 -0.07 -0.10", "S -1.78 -1.04 1.64", "S -1.80 -1.02 -1.65", "S -3.28 1.90 1.48", "S -3.36 1.91 -1.67", "Ta -1.69 -2.81 0.10", "S -0.03 -3.86 1.66", "S 0.01 -3.79 -1.48"], "landing_from_above": ["Cd 0.00 0.00 0.07", "S 1.83 -1.06 1.70", "S 1.80 -1.04 -1.67", "Ta -1.56 2.90 -0.01", "S 0.00 2.12 1.69", "S 0.00 2.09 -1.67", "S -1.69 4.82 1.56", "Ta 1.73 -2.81 0.01", "S 3.33 -3.87 -1.57", "Ta 3.30 -0.09 0.00", "S 5.01 -0.95 -1.57", "Ta 1.59 2.91 0.00", "S 3.30 1.90 1.53", "S 3.29 1.90 -1.53", "S 1.69 4.82 1.57", "S -5.02 -0.95 1.56", "S -3.33 -3.87 -1.57", "Ta -3.29 -0.10 -0.01", "S -1.84 -1.06 1.70", "S -1.81 -1.05 -1.67", "S -3.30 1.91 1.52", "S -3.30 1.91 -1.53", "Ta -1.73 -2.83 0.00", "S 0.00 -3.81 1.53", "S 0.00 -3.80 -1.53"]}, "run_times": ["relaxation with rev-vdW-DF2 in our DFT code (3 atoms): 9 s on 8 vCPUs (AMD EPYC).", "starting structures, relaxed by the learned potential PET-MAD-S 1.6 (47 atoms): 48 s on 4 vCPUs (AMD EPYC).", "rev-vdW-DF2 relaxations in our DFT code, with searches for lower electronic states, 27 runs (47 to 48 atoms): 83 to 890 s each on 16 vCPUs (AMD EPYC, Intel Xeon).", "a search for resting places and paths, by the learned potential PET-MAD-S 1.6 (48 atoms): 128 s on 8 vCPUs (AMD EPYC).", "single points in our DFT code, with searches for lower electronic states, by rev-vdW-DF2, r²SCAN+rVV10, RPBE, 3 runs (1 to 48 atoms): 17 to 1,642 s each on 16 vCPUs (AMD EPYC, Intel Xeon).", "rev-vdW-DF2 relaxation of the solid metal in our DFT code (2 atoms): 10 s on 8 vCPUs (AMD EPYC)."]}